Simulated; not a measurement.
{"formula": "V3Te4", "space_group": "P6_3/m", "property": "band gap", "method": {"name": "HSE06, without phonons or spin–orbit coupling", "program": "dft", "known_error": "In our tests HSE06 left no gap in two magnets that are measured to have one of about 1 eV or more."}, "notes": ["The calculation keeps the crystal's symmetry, so it could miss a gap that needs orbitals or charges to order, or atoms to pair.", "The remaining notes are on the crystal's structure and ground state.", "r²SCAN+rVV10 can give a metal moments that are too large, or that the real one lacks, and can choose the wrong order.", "r²SCAN's large moments on V made several metals' volumes over 5% too large in our tests."], "caution": "The crystal's structure or ground state is in some doubt; see the notes after the results.", "structure": {"cell": {"a": 10.398, "c": 3.891}, "sites": [["V", "6h", 0.4895, 0.1226, 0.25], ["Te", "2c", "1/3", "2/3", 0.25], ["Te", "6h", 0.3425, 0.2945, 0.25]], "relaxed_in": "r²SCAN+rVV10", "starting_structure": "a guess, made by putting other elements into another crystal's structure, and relaxing or resizing it with learned potentials"}, "values": {"band_gap_eV": 0.0}, "ground_state": {"method": "r²SCAN+rVV10", "program": "dft", "energy_above_hull_meV_per_atom": 68, "band_gap_eV": 0.0, "band_gap_with_spin_orbit_eV": 0.0, "magnetic_order": "antiferromagnetic", "kind_of_order_is_decided_in_this_method": false}, "notes_on_the_results": {"notes": ["The remaining notes are on the crystal's structure and ground state.", "Another structure of this formula, a measured one (COD 1541342) in space group C2/m, lies 67 meV per atom below the crystal.", "The magnetic order is undecided, since the lowest states are too close to rank with confidence.", "In its magnetic order, a distortion strains the crystal by up to 1.1% and shifts atoms by up to 0.05 Å, which is averaged out in the structure that is given."]}, "run_times": {"this_property": ["HSE06 single point with band energies, 2 runs (28 atoms, 12 k-points, bands at 10 k-points, spin-polarised): 96 s to 2.1 min each on 32 vCPUs.", "PBEsol+U single point, 2 runs (28 atoms, 8 k-points, spin-polarised): 21 to 23 s each on 4 vCPUs (AMD EPYC).", "PBEsol+U search for the lowest filling of the orbitals (28 atoms, 8 k-points, spin-polarised, light settings): 83 s on 16 vCPUs (AMD EPYC).", "Together these used 2.4 vCPU-hours."]}}